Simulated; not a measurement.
{"formula": "Ag3Sn0.25Sb0.75", "space_group": "Pmmn", "property": "random alloy", "of": {"alloy": "Ag3Sn1-xSbx", "x": 0.75}, "method": {"name": "r²SCAN on a special quasirandom cell of 64 atoms, at 0 K and without the entropy of mixing", "program": "The DFT code, and icet 4.0 for the arrangement", "known_error": "We have no test on such alloys, and in our tests on eight alloys of two metals, the mixing energy missed the measured or fitted one by 17 meV per atom on average, and by 48 in Cu–Au."}, "notes": ["Neither end member was found to have moments, and the cell was calculated without spin.", "The cell holds only 4 Sn atoms, so it is a rough stand-in for a random alloy.", "The distances are means over each shared site's 12 nearest atoms.", "The formation energy is relative to fcc Ag, rhombohedral Sb and grey Sn.", "r²SCAN puts grey tin, the reference for Sn, about 0.1 eV per atom too far below white tin, the metal (against the real difference in Mehl et al., arXiv:2010.07168). So a metal's formation energy can be about 0.1 eV too high for each Sn atom, as our fit to measured intermetallics also finds, with a wide scatter. That changes its energy above the hull only where elemental Sn is a competing phase."], "values": {"mixing_energy_meV_per_atom": 0.1, "interaction_parameter_eV_per_shared_site": 0.001, "formation_energy_eV_per_atom": 0.038, "density_g_per_cm3": 9.56, "volume_Å3_per_atom": 19.31, "volume_above_vegards_law_percent": 0.0, "mean_nearest_neighbour_distances_Å": {"Ag–Sn": 3.0, "Ag–Sb": 3.03}}, "structure": {"origin_choice": 2, "cell": {"a": 4.822, "b": 6.029, "c": 5.313}, "sites": [["Ag", "2a", 0.25, 0.25, 0.1744], ["Ag", "4e", 0.25, 0.0013, 0.6568], [{"Sn": 0.25, "Sb": 0.75}, "2b", 0.25, 0.75, 0.1693]], "relaxed_in": "r²SCAN", "starting_structure": "one between the relaxed Ag3Sn and Ag3Sb, both begun in the structure of Ag3Sn, which is a measured one from the Crystallography Open Database"}, "ground_state": {"method": "r²SCAN", "program": "dft", "energy_above_hull_meV_per_atom": 40}, "notes_on_the_results": {"notes": ["Among measured and predicted phases the hull is of Ag, SnSb (C2/m) and Sb, and lies 40 meV per atom below the end members in this structure, from which the mixing energy is taken.", "The mixing energy takes the end members on their usual meshes, and would be 0.3 meV per atom with them on the cell's own k-points. In our tests on small cells of metals, the k-points left errors of up to 4 meV per atom in the mixing energy.", "The structure is the supercell's average, in Ag3Sn's symmetry, and the atoms lie up to 0.06 Å from its sites. A learned potential took the relaxation's first steps, and DFT finished it."]}, "run_times": {"this_property": ["r²SCAN single point, 5 runs (8 atoms): from 6 s (200 k-points, light settings) to 15 s (200 k-points, spin-polarised, light settings) on 4 vCPUs, summing to 52 s.", "r²SCAN relaxation (8 atoms, 252 k-points, 6 steps): 12 s on 16 vCPUs (Intel Xeon).", "r²SCAN relaxation (8 atoms, 560 k-points, 5 steps): 16 s on 4 vCPUs (AMD EPYC 9R05).", "r²SCAN single point with band energies (8 atoms, 300 k-points, bands at 270 k-points): 24 s on 4 vCPUs (Intel Xeon Platinum 8375C).", "r²SCAN single point with density of states (8 atoms, 128 k-points, 1,024-point k-mesh for the density of states): 31 s on 4 vCPUs (Intel Xeon Platinum 8259CL).", "r²SCAN+SOC single point with density of states (8 atoms, 128 k-points, 1,024-point k-mesh for the density of states): 26 s on 16 vCPUs (Intel Xeon).", "The learned potential PET-MAD, first guess at the structure, which DFT may not use (8 atoms): 14 s on 4 vCPUs (AMD EPYC).", "r²SCAN single point, 5 runs (8 atoms): from 9 s (200 k-points, light settings) to 22 s (560 k-points) on 4 vCPUs (AMD EPYC), summing to 65 s.", "r²SCAN single point, 3 runs: from 22 s (8 atoms, 640 k-points) to 4.8 min (64 atoms, 80 k-points) on 16 vCPUs (AMD EPYC), summing to 5.5 min.", "r²SCAN relaxation, 2 runs: 8 s (8 atoms, 240 k-points, 5 steps) and 3.8 min (64 atoms, 36 k-points, 4 steps) on 16 vCPUs (AMD EPYC).", "r²SCAN single point with band energies, 2 runs (8 atoms, 300 k-points): 13 s (bands at 255 k-points) and 20 s (bands at 800 k-points) on 16 vCPUs (AMD EPYC).", "r²SCAN single point with band energies, 2 runs (8 atoms, 300 k-points): 12 s (bands at 31 k-points) and 14 s (bands at 48 k-points) on 4 vCPUs (AMD EPYC).", "The learned potential PET-MAD, relaxations of the shaken end members, with the choice of their supercell (64 atoms): 25 s on 4 vCPUs (AMD EPYC).", "icet and the learned potential PET-MAD, search for a special quasirandom structure, and its relaxation to start DFT from (64 atoms): 34 s on 4 vCPUs (AMD EPYC).", "Together these used 3.2 vCPU-hours.", "Of these, the runs added for a random alloy's supercell (methods run: r²SCAN, a learned potential) used 3.0 vCPU-hours.", "A calculation may also rest on runs that weren't added for it.", "Its runs, timed or not, include those on its pure end members."]}}